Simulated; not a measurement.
{"formula": "La2AgGa7", "space_group": "P-4m2", "property": "electric field gradients and quadrupole couplings", "method": {"name": "r²SCAN", "program": "dft", "known_error": "In our tests on 74 crystals, 83 quadrupole couplings of various elements lay typically 10% from the measured ones, and within 25% four times in five, though small ones can be far off."}, "notes": ["The gradients are for atoms at rest. Vzz is the tensor's principal value of largest size. A coupling is the size of eQVzz/h, for the isotope's tabulated quadrupole moment Q (Stone, IAEA, INDC(NDS)-0833, 2021). A site's number counts its element's sites in the structure's order."], "caution": "Some of these results are doubtful; see the notes after them.", "values": {"sites": {"La": {"Vzz_1e21_V_per_m2": -4.09, "asymmetry": 0.9, "isotope": "139La", "quadrupole_coupling_size_MHz": 20.4, "highest_NQR_line_MHz": 3.99}, "Ag": {"Vzz_1e21_V_per_m2": -7.32, "asymmetry": 0.0}, "Ga1": {"Vzz_1e21_V_per_m2": -5.22, "asymmetry": 0.0, "Vzz_axis": "along c", "isotope": "69Ga", "quadrupole_coupling_size_MHz": 21.6, "highest_NQR_line_MHz": 10.8}, "Ga2": {"Vzz_1e21_V_per_m2": -6.05, "asymmetry": 0.0, "Vzz_axis": "along c", "isotope": "69Ga", "quadrupole_coupling_size_MHz": 25.0, "highest_NQR_line_MHz": 12.5}, "Ga3": {"Vzz_1e21_V_per_m2": -6.88, "asymmetry": 0.0, "Vzz_axis": "along c", "isotope": "69Ga", "quadrupole_coupling_size_MHz": 28.4, "highest_NQR_line_MHz": 14.2}, "Ga4": {"Vzz_1e21_V_per_m2": 0.57, "asymmetry": 0.62, "Vzz_axis": "at right angles to c", "isotope": "69Ga", "quadrupole_coupling_size_MHz": 2.37, "highest_NQR_line_MHz": 1.26}, "Ga5": {"Vzz_1e21_V_per_m2": -3.43, "asymmetry": 0.02, "Vzz_axis": "at right angles to c", "isotope": "69Ga", "quadrupole_coupling_size_MHz": 14.2, "highest_NQR_line_MHz": 7.1}}}, "structure": {"cell": {"a": 4.398, "c": 10.546}, "sites": [["La", "2g", 0, 0.5, 0.2506], ["Ag", "1a", 0, 0, 0], ["Ga", "1b", 0.5, 0.5, 0], ["Ga", "1c", 0.5, 0.5, 0.5], ["Ga", "1d", 0, 0, 0.5], ["Ga", "2g", 0, 0.5, 0.6319], ["Ga", "2g", 0, 0.5, 0.8663]], "relaxed_in": "r²SCAN", "starting_structure": "a calculated one from the Open Quantum Materials Database"}, "ground_state": {"method": "r²SCAN", "program": "dft", "energy_above_hull_meV_per_atom": 0, "magnetic_order": "none"}, "notes_on_the_results": {"notes": ["At Ga4, a coarser mesh of k-points changes the gradient by 8%.", "By Löwdin's projections, Ga1's p orbital along the axis of Vzz holds 0.79 electrons, and the two across it 0.73 each on average; Ga2's p orbital along the axis of Vzz holds 0.78 electrons, and the two across it 0.63 each on average; Ga3's p orbital along the axis of Vzz holds 0.79 electrons, and the two across it 0.62 each on average. These counts move charge from anions to cations, so they compare only between sites with like neighbours, and to about 0.03 electron. In our tests an imbalance of under 0.2 electron followed the gradient poorly.", "At La and Ag, a coarser mesh of k-points may change the gradient by up to a quarter, or by 0.04 × 10²¹ V/m² where it is small.", "Where the asymmetry is near 1, Vzz's sign and axis say little.", "The remaining notes are on the crystal's structure and ground state.", "Learned potentials relaxed some other structures of this formula and put them higher, and DFT didn't calculate them, so one may still be lower."]}, "run_times": {"this_property": ["r²SCAN single point with electric field gradients, 2 runs (10 atoms): 20 s (968 k-points) and 28 s (1,960 k-points) on 16 vCPUs (AMD EPYC).", "r²SCAN single point (10 atoms, 432 k-points): 67 s on 4 vCPUs (AMD EPYC).", "Together these used 17 vCPU-minutes."]}}